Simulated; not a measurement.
{"formula": "SnS", "space_group": "Pnma", "property": "barrier to an ion's migration", "of": {"ion": "S", "charge": -2, "mechanism": "vacancy", "path": "the easiest"}, "method": {"name": "HSE06 in a supercell, on paths from nudged elastic bands in the learned potential PET-MAD", "program": "The DFT code, with UPET 0.3.1 and ASE 3.30 for the paths", "known_error": "In our tests on 21 barriers of charged defects in insulators, nearly all of them vacancies, HSE06 missed the measured one by 0.16 eV on average and was too low in 17, where r²SCAN missed by 0.13 eV."}, "notes": ["The barrier is the least energy, above the lowest form of one isolated vacancy, at which the hops that were found join into an endless path. The energy to make the vacancy, its binding to other defects, and zero-point motion are left out.", "The potential's own values come from structures that the learned potential PET-MAD relaxed and DFT didn't. The potential was trained on r²SCAN, and has no notion of charge.", "HSE06 samples the supercell's whole zone with one special k-point.", "Within one search, any second potential only recalculates the energies, with no atom moved, and its figures aren't given here.", "The search follows a limited number of forms and hops, and can miss a lower path.", "Fixed settings of the search for hops, unless a run says otherwise: BFGS relaxes the defect's forms to 0.015 eV/Å or for 150 steps, whichever comes first. A band starts with 5 to 9 images between its ends, and has springs of 1 eV/Å² and the improved tangent. FIRE moves it to 0.3 eV/Å or for 25 steps, and then, with its top image climbing and looser limits for the others, to 0.04 eV/Å or for 80 steps. A band that passes a resting place is split there. A top image that hasn't settled is then moved on its own, by BFGS. A hop is given up if its ends relax to other places, if over 0.12 eV/Å is left on its top image, or if an atom jumps over 2.2 Å between images. In a larger cell BFGS relaxes each form and saddle to 0.01 eV/Å or for 110 steps, with a saddle kept from moving along its band. Any band still running 120 minutes into the search is stopped, and so is any relaxation at 180 minutes.", "Fixed settings of DFT's correction of a hop: it takes up to 10 quasi-Newton steps, which start from the potential's force constants and move no atom over 0.2 Å. They end once the next is predicted to change the energy by under 0.02 eV, or 0.06 after the last that is allowed, and that change is added. A saddle whose first forces reach 0.15 eV/Å (rms) is also tested by a step off it, if any step is left. HSE06 takes its own such steps after the semilocal functional's, from that one's geometry and force constants wherever it has settled the cell.", "The values leave out spin–orbit coupling."], "caution": "Some of these results are doubtful; see the notes after them.", "values": {"barrier_eV": 0.64, "path_crosses_the_crystal": "in the bc plane", "hops_calculated_in_DFT": [{"between": "two S sites", "length_Å": 3.72, "saddle_above_the_lowest_form_eV": 0.64}], "neighbours_of_the_moving_ion": {"at_the_limiting_saddle": "3 Sn at 2.54 to 2.80 Å and 4 S at 3.32 to 3.78 Å", "nearest_other_atom_there": "Sn at 3.35 Å", "nearest_Sn_there_had_they_not_moved": "2.06 to 3.14 Å", "nearest_Sn_when_it_is_on_its_lattice_site": "3 at 2.64 Å"}, "by_the_learned_potential_alone": {"barrier_without_size_correction_eV": null, "energies_along_the_limiting_hop_without_size_correction_eV": [0.0, 0.02, 0.15, 0.17, 0.14, 0.47, 0.68, 0.52, 0.49, 0.24, 0.0], "limiting_hop_bows_by_Å": 0.3}}, "structure": {"cell": {"a": 11.176, "b": 3.956, "c": 4.444}, "sites": [["Sn", "4c", 0.1186, 0.25, 0.1289], ["S", "4c", 0.3501, 0.25, 0.0154]], "relaxed_in": "r²SCAN+rVV10", "starting_structure": "a measured one from the Crystallography Open Database"}, "ground_state": {"method": "r²SCAN+rVV10", "program": "dft", "energy_above_hull_meV_per_atom": 0, "magnetic_order": "none"}, "notes_on_the_results": {"notes": ["The supercell has 64 atoms and repeats every 11.9 Å, with the crystal's lattice held. The vacancy is made by removing S²⁻, against a uniform background charge, so no polaron goes with it. The lattice is r²SCAN+rVV10's, and HSE06's own could give another barrier. Nothing is added to HSE06 for the dispersion forces that the ground state's method has. The potential has no notion of charge, so its own energies may be those of another charge.", "The barrier isn't corrected for the strain between the defect and its periodic copies, which is often worth 0.1 eV. The potential's correction, from a cell of 320 atoms (21.3 Å), wasn't applied, since its energies, on structures that it relaxed and DFT didn't, shift there against each other by up to 0.27 eV, which is more than strain would explain, so the cell's size may matter more than usual. By a sum over point charges, the charge's interaction with its copies makes the barrier too high by about 0.5 eV divided by the static permittivity, which wasn't calculated.", "For comparison, r²SCAN+rVV10 by the DFT code puts the limiting saddle 0.66 eV above the same form of the vacancy, in the same supercell, where HSE06 has 0.64.", "On the vacancy as r²SCAN+rVV10 had relaxed it, HSE06 found forces of 0.07 eV/Å (rms), and took 1 step, which moved atoms by up to 0.11 Å. On the saddle as r²SCAN+rVV10 had relaxed it, HSE06 found forces of 0.06 eV/Å (rms), and took 1 step, which moved atoms by up to 0.07 Å.", "HSE06's barrier was sought only for the easiest path. In the semilocal functional, the easiest path takes 0.66 eV, and joining hops into one network in all three directions takes 1.37 eV, by a calculation that rests partly on structures which only the potential relaxed.", "The potential's own barrier has no value, since the top of a hop that may decide the barrier changes from 0.68 to 0.41 eV between supercells of 64 and 320 atoms. Taken as they stand, its energies give 0.68 eV in this supercell.", "The remaining notes are on the crystal's structure and ground state.", "At its size, the gap in r²SCAN+rVV10 is typically 20 to 40% too narrow, by our tests, and can be under half the real one."]}, "run_times": {"this_property": ["HSE06 single point, 5 runs: from 9 s (8 atoms, 36 k-points) to 72 s (63 atoms, 1 k-point, charged cell) on 16 vCPUs (AMD EPYC), summing to 4.5 min.", "r²SCAN+rVV10 single point, 11 runs: from 7 s (8 atoms, 36 k-points) to 32 s (63 atoms, 1 k-point, charged cell) on 4 vCPUs (AMD EPYC), summing to 4.8 min.", "The learned potential PET-MAD, relaxations and nudged elastic bands for a vacancy's hops (63 atoms, at least 4 paths, minima and saddles relaxed again with 319 atoms): 2.5 min on 16 vCPUs (AMD EPYC).", "The learned potential PET-MAD, finite-difference Hessian to precondition DFT's steps, 2 runs (63 atoms): 39 to 42 s each on 4 vCPUs (AMD EPYC).", "Together these used 2.3 vCPU-hours."]}}